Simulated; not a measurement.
{"formula": "Na3Co(CO3)2Cl", "space_group": "Fd-3", "property": "Raman spectrum", "method": {"name": "harmonic modes at Γ, from force constants by displacements in r²SCAN+U", "program": "The DFT code, with our own scripts for the modes and their symmetries", "known_error": "In our tests on 11 magnets with a gap, ten of them with a U, half of 62 measured Raman lines were met within 1.2%, and nine in ten within 3.8%."}, "notes": ["Only a few kinds of bond are examined in naming a mode's motion, so it may also stretch others.", "Scattering by magnons is left out.", "The remaining notes are on the crystal's structure and ground state.", "In our tests on oxides, the gap in r²SCAN with a U missed measured ones by 0.5 eV on average, and was about as often too wide as too narrow.", "r²SCAN+U can choose the wrong magnetic order, or give one to a crystal that really has none."], "caution": "The crystal's structure or ground state is in some doubt; see the notes after the results.", "values": {"lines_allowed_by_symmetry": 27, "strongest_line_cm-1": null, "strongest_line_percent_of_area": null, "strongest_line_efficiency_1e-9_per_cm_per_sr": null, "total_efficiency_1e-9_per_cm_per_sr": null, "lines": [{"frequency_cm-1": 117, "symmetry": "Tg", "kinetic_energy_and_motion": "O 47%, Na 46%"}, {"frequency_cm-1": 128, "symmetry": "Eg", "kinetic_energy_and_motion": "Na 46%, O 44%"}, {"frequency_cm-1": 146, "symmetry": "Tg", "kinetic_energy_and_motion": "Na 49%, O 43%"}, {"frequency_cm-1": 150, "symmetry": "Tg", "kinetic_energy_and_motion": "Na 70%, O 28%"}, {"frequency_cm-1": 169, "symmetry": "Ag", "kinetic_energy_and_motion": "Na 53%, O 46%"}, {"frequency_cm-1": 174, "symmetry": "Tg", "kinetic_energy_and_motion": "Na 86%"}, {"frequency_cm-1": 194, "symmetry": "Tg", "kinetic_energy_and_motion": "Na 68%, O 27%"}, {"frequency_cm-1": 206, "symmetry": "Eg", "kinetic_energy_and_motion": "O 66%, Na 32%; turns CO₃ groups"}, {"frequency_cm-1": 206, "symmetry": "Tg", "kinetic_energy_and_motion": "O 77%, Na 22%; turns CO₃ groups"}, {"frequency_cm-1": 219, "symmetry": "Tg", "kinetic_energy_and_motion": "Na 61%, O 33%"}, {"frequency_cm-1": 224, "symmetry": "Tg", "kinetic_energy_and_motion": "O 52%, Na 42%"}, {"frequency_cm-1": 231, "symmetry": "Ag", "kinetic_energy_and_motion": "O 60%, Na 28%; shifts CO₃ groups"}, {"frequency_cm-1": 244, "symmetry": "Eg", "kinetic_energy_and_motion": "O 71%, Na 22%"}, {"frequency_cm-1": 258, "symmetry": "Tg", "kinetic_energy_and_motion": "O 77%"}, {"frequency_cm-1": 273, "symmetry": "Tg", "kinetic_energy_and_motion": "O 59%, Na 36%"}, {"frequency_cm-1": 317, "symmetry": "Ag", "kinetic_energy_and_motion": "O 71%, Na 19%"}, {"frequency_cm-1": 318, "symmetry": "Tg", "kinetic_energy_and_motion": "O 85%"}, {"frequency_cm-1": 698, "symmetry": "Tg", "kinetic_energy_and_motion": "O 93%; bends CO₃ groups"}, {"frequency_cm-1": 707, "symmetry": "Eg", "kinetic_energy_and_motion": "O 93%; bends CO₃ groups"}, {"frequency_cm-1": 712, "symmetry": "Tg", "kinetic_energy_and_motion": "O 91%; bends CO₃ groups"}, {"frequency_cm-1": 858, "symmetry": "Tg", "kinetic_energy_and_motion": "C 78%, O 22%; bends CO₃ groups"}, {"frequency_cm-1": 872, "symmetry": "Ag", "kinetic_energy_and_motion": "C 77%, O 23%; bends CO₃ groups"}, {"frequency_cm-1": 1096, "symmetry": "Tg", "kinetic_energy_and_motion": "O 100%; stretches C–O symmetrically"}, {"frequency_cm-1": 1105, "symmetry": "Ag", "kinetic_energy_and_motion": "O 100%; stretches C–O symmetrically"}, {"frequency_cm-1": 1397, "symmetry": "Tg", "kinetic_energy_and_motion": "C 74%, O 26%; stretches C–O antisymmetrically"}, {"frequency_cm-1": 1406, "symmetry": "Eg", "kinetic_energy_and_motion": "C 74%, O 26%; stretches C–O antisymmetrically"}, {"frequency_cm-1": 1541, "symmetry": "Tg", "kinetic_energy_and_motion": "C 70%, O 29%; stretches C–O antisymmetrically"}], "optical_modes_by_where_symmetry_allows_them": {"Raman": "5Ag + 5Eg + 17Tg", "infrared": "22Tu", "neither Raman nor infrared": "7Au + 7Eu"}}, "structure": {"origin_choice": 2, "cell": {"a": 13.982}, "sites": [["Na", "48f", 0.4011, 0.125, 0.125], ["Co", "16c", 0, 0, 0], ["C", "32e", 0.2177, 0.2177, 0.2177], ["O", "96g", 0.0172, 0.1025, 0.2753], ["Cl", "16d", 0.5, 0.5, 0.5]], "relaxed_in": "r²SCAN+U (U = 2.3 eV on Co)", "starting_structure": "a measured one from the Crystallography Open Database"}, "ground_state": {"method": "r²SCAN+U", "program": "dft", "energy_above_hull_meV_per_atom": 0, "magnetic_order": "ferromagnetic", "kind_of_order_is_decided_in_this_method": false}, "notes_on_the_results": {"notes": ["The lines' areas aren't calculated. The DFT code gives a magnet's only in a GGA, and in PBEsol without a U this one has no gap, or almost none.", "A separate calculation of its harmonic spectrum, by frozen waves, found no imaginary mode at its own wavevectors.", "The remaining notes are on the crystal's structure and ground state.", "The magnetic order is undecided, since the lowest states are too close to rank with confidence."]}, "run_times": {"this_property": ["r²SCAN+U finite-difference Γ-point phonons with their ground state (52 atoms, 16 k-points, spin-polarised): 10 min on 16 vCPUs (AMD EPYC).", "PBEsol single point (52 atoms, 16 k-points, spin-polarised): 24 s on 4 vCPUs (AMD EPYC).", "Together these used 2.8 vCPU-hours."]}}